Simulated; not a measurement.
{"material": "amorphous SiZnO₃ on InGaAs₂", "family": "amorphous insulators on silicon, germanium and other cubic channels", "design": {"channel": "InGaAs2", "host": "Si", "guest": "Zn", "share": 0.5, "nitrogen": 0}, "what": "one periodic stack of amorphous SiZnO₃ and InGaAs₂(001), with two interfaces", "formula": "Ga24In24Zn34As40O114Si34", "method": "A stack is periodic, with two abrupt interfaces on InGaAs₂(001), and has no native oxide, interlayer, hydrogen or fixed charge. Both of the channel's faces end in Ga and In. The insulator has just enough extra anions to take the electrons of the faces' cut bonds. The channel is an unstrained, ordered cell of eight atoms, and not a random alloy. The insulator was melted and quenched between the faces by the learned potential PET-MAD, with every mass set to 25 u, under restraints that keep the channel whole, its back bonds free of anions, the anions apart and the film unpolarised. Then r²SCAN relaxed it for up to about eight steps at one k-point, with the channel's inner planes held, and lined up the two sides by the potentials at their atoms. The insulator's edges are medians over 6 cells of the glass alone, which PET-MAD quenched and r²SCAN relaxed. They are from PBE0 with 1/ε∞ of exact exchange, in one snapshot of PET-MAD's zero-point and 300 K vibrations. The channel's edges are HSE06's at r²SCAN's lattice, with the valence edge raised as spin–orbit coupling raises r²SCAN's. The code is our DFT code, but for the channel's lattice and spin–orbit shift and the glass's ε∞, which are VASP's.", "check_against_measurements": {"summary": "This method failed its check, against internal photoemission from one group on 12 channels and photoemission from seven groups on silicon. Between channels, a change in the insulator's conduction edge over the channel's valence edge was 0.68 eV off (root mean square), where 0.5 was allowed and predicting no change gives 0.70. A change of insulator was 0.69 eV off for electrons, against 0.64, and 0.87 for holes, against 0.92. Without silica, both were about twice as far off as predicting no change. Against internal photoemission, the conduction edges of insulators other than silica lay 0.5 eV too low on silicon, on average, and 0.5 eV too high on germanium. Barriers for holes were 0.7 eV too high on average, and Al₂O₃'s and HfO₂'s on silicon 0.9 to 2.3 eV too high. Nine of the alloy channels weren't compared, SiGe among them. The channel's gap, which the barrier for electrons subtracts, is unchecked, as are the density, the permittivity and the bonds.", "properties": {}}, "caveats": ["The potential feels no long-range field, and it sets where the ions near the interface end up, and so the interface's dipole. Melting eight pairs again in r²SCAN moved their mean barriers by up to 0.7 eV, and the standard errors leave that out.", "A stack has a gap if r²SCAN gives it over 0.3 eV at its one k-point. The others are averaged in, and the mean is unsound if they are the majority.", "By our own rule, a cell is partly crystallised if its cations' strongest Bragg peak is over half a perfect crystal's. Glassy ones have 0.15 to 0.4 of it, and some lie between.", "The hybrid's gaps of these glasses can miss those of real films by about 2 eV either way. Silica's is 9.9 eV against a measured 8.9 (Afanas'ev and Stesmans, 2000)."], "this_stack": {"electron_barrier_ev": 2.406, "hole_barrier_ev": 3.48, "r2scan_gap_at_one_k_point_ev": 1.506}, "mean_of_all_stacks": {"electron_barrier_ev": 2.108, "hole_barrier_ev": 3.777, "percent_with_a_gap": 100.0}, "partly_crystallised": false, "strongest_bragg_peak_of_the_cations": 0.15, "mean_atom_of_the_channel_faces": {"bonds_to_insulator_anions": 2.188, "bonds_to_insulator_cations": 0.25, "bonds_along_the_face": 0.0, "share_with_under_four_bonds": 0.0}, "largest_force_left_ev_angstrom": 0.147, "quench_ps": 14.1, "structure_from_learned_potential": {"lattice_angstrom": [[11.782, 0.0, 0.0], [0.0, 11.782, 0.0], [0.0, 0.0, 34.74]], "sites_fractional": [["Ga", 0.9954, 0.9752, 0.4201], ["In", 0.2745, 0.2783, 0.4289], ["Ga", 0.0865, 0.4967, 0.4372], ["In", 0.2717, 0.7765, 0.4342], ["Ga", 0.5171, 0.9954, 0.4135], ["In", 0.7129, 0.2467, 0.4318], ["Ga", 0.4929, 0.5309, 0.4148], ["In", 0.7519, 0.7547, 0.4147], ["As", 0.1256, 0.3737, 0.3819], ["As", 0.3882, 0.1333, 0.3834], ["As", 0.1301, 0.8695, 0.3828], ["As", 0.3746, 0.6527, 0.3765], ["As", 0.6134, 0.3842, 0.3825], ["As", 0.8859, 0.1381, 0.3898], ["As", 0.6252, 0.8766, 0.3702], ["As", 0.899, 0.6157, 0.3857], ["Ga", 0.9988, 0.2509, 0.3411], ["In", 0.2548, 0.0061, 0.34], ["Ga", 0.9961, 0.7445, 0.3404], ["In", 0.2531, 0.5062, 0.3387], ["Ga", 0.5025, 0.2537, 0.3393], ["In", 0.7659, 0.0161, 0.3388], ["Ga", 0.502, 0.7522, 0.3349], ["In", 0.7584, 0.507, 0.3406], ["As", 0.1151, 0.125, 0.2967], ["As", 0.385, 0.375, 0.2967], ["As", 0.1151, 0.625, 0.2967], ["As", 0.385, 0.875, 0.2967], ["As", 0.6151, 0.125, 0.2967], ["As", 0.885, 0.375, 0.2967], ["As", 0.6151, 0.625, 0.2967], ["As", 0.885, 0.875, 0.2967], ["Ga", 0.0, 0.0, 0.2543], ["In", 0.25, 0.25, 0.2543], ["Ga", 0.0, 0.5, 0.2543], ["In", 0.25, 0.75, 0.2543], ["Ga", 0.5, 0.0, 0.2543], ["In", 0.75, 0.25, 0.2543], ["Ga", 0.5, 0.5, 0.2543], ["In", 0.75, 0.75, 0.2543], ["As", 0.1151, 0.375, 0.212], ["As", 0.385, 0.125, 0.212], ["As", 0.1151, 0.875, 0.212], ["As", 0.385, 0.625, 0.212], ["As", 0.6151, 0.375, 0.212], ["As", 0.885, 0.125, 0.212], ["As", 0.6151, 0.875, 0.212], ["As", 0.885, 0.625, 0.212], ["Ga", 0.0, 0.25, 0.1696], ["In", 0.25, 0.0, 0.1696], ["Ga", 0.0, 0.75, 0.1696], ["In", 0.25, 0.5, 0.1696], ["Ga", 0.5, 0.25, 0.1696], ["In", 0.75, 0.0, 0.1696], ["Ga", 0.5, 0.75, 0.1696], ["In", 0.75, 0.5, 0.1696], ["As", 0.1151, 0.125, 0.1272], ["As", 0.385, 0.375, 0.1272], ["As", 0.1151, 0.625, 0.1272], ["As", 0.385, 0.875, 0.1272], ["As", 0.6151, 0.125, 0.1272], ["As", 0.885, 0.375, 0.1272], ["As", 0.6151, 0.625, 0.1272], ["As", 0.885, 0.875, 0.1272], ["Ga", 0.9932, 0.0071, 0.0856], ["In", 0.2455, 0.2545, 0.0835], ["Ga", 0.9957, 0.4989, 0.0847], ["In", 0.2413, 0.7587, 0.0864], ["Ga", 0.5025, 0.9977, 0.0863], ["In", 0.7459, 0.2576, 0.0844], ["Ga", 0.4994, 0.4988, 0.0862], ["In", 0.7496, 0.7509, 0.0823], ["As", 0.1046, 0.3762, 0.0408], ["As", 0.3848, 0.1189, 0.0449], ["As", 0.1039, 0.88, 0.0432], ["As", 0.3764, 0.6252, 0.0495], ["As", 0.6143, 0.3854, 0.0409], ["As", 0.8759, 0.1264, 0.0437], ["As", 0.6047, 0.8749, 0.0406], ["As", 0.8804, 0.615, 0.0397], ["Ga", 0.9891, 0.2429, 0.9995], ["In", 0.2699, 0.9689, 0.0049], ["Ga", 0.0082, 0.7364, 0.0019], ["In", 0.2337, 0.5195, 0.0059], ["Ga", 0.5178, 0.2315, 0.0065], ["In", 0.7291, 0.0159, 0.0014], ["Ga", 0.4862, 0.7328, 0.0034], ["In", 0.712, 0.5377, 0.9935], ["Zn", 0.3183, 0.62, 0.8018], ["O", 0.6331, 0.8712, 0.8542], ["Si", 0.9075, 0.9681, 0.6121], ["Zn", 0.2899, 0.4972, 0.698], ["O", 0.8119, 0.1076, 0.8569], ["Zn", 0.1181, 0.8673, 0.7494], ["Zn", 0.649, 0.8507, 0.6192], ["O", 0.0564, 0.3565, 0.8077], ["Zn", 0.1687, 0.9323, 0.5114], ["Si", 0.1277, 0.241, 0.7969], ["Zn", 0.5565, 0.4346, 0.7145], ["O", 0.1198, 0.4996, 0.6908], ["O", 0.0365, 0.5787, 0.622], ["O", 0.4932, 0.7507, 0.5068], ["O", 0.9126, 0.7462, 0.5007], ["O", 0.9413, 0.3482, 0.6453], ["O", 0.2296, 0.095, 0.7188], ["Zn", 0.2783, 0.1489, 0.6603], ["Zn", 0.3046, 0.4451, 0.5528], ["O", 0.5595, 0.4475, 0.8741], ["O", 0.6669, 0.4172, 0.5476], ["O", 0.3998, 0.1066, 0.5271], ["Si", 0.7773, 0.4061, 0.5181], ["Si", 0.7362, 0.2154, 0.8683], ["Zn", 0.1378, 0.4784, 0.7827], ["Zn", 0.8619, 0.7357, 0.6504], ["Zn", 0.4054, 0.6953, 0.6261], ["Zn", 0.2867, 0.7025, 0.5333], ["O", 0.9324, 0.3982, 0.8934], ["O", 0.6658, 0.828, 0.4641], ["O", 0.9118, 0.7761, 0.9643], ["Si", 0.4502, 0.4063, 0.6336], ["Zn", 0.403, 0.9957, 0.9144], ["O", 0.7146, 0.4218, 0.7049], ["O", 0.0599, 0.836, 0.7962], ["O", 0.1499, 0.9652, 0.871], ["O", 0.4647, 0.1391, 0.7879], ["O", 0.2785, 0.8659, 0.6611], ["O", 0.5627, 0.4671, 0.615], ["O", 0.7226, 0.9554, 0.706], ["Si", 0.2871, 0.5034, 0.4696], ["Si", 0.0476, 0.5957, 0.6683], ["O", 0.8834, 0.3522, 0.5411], ["O", 0.5688, 0.6912, 0.8948], ["O", 0.1511, 0.8426, 0.9334], ["O", 0.2643, 0.1768, 0.475], ["Si", 0.8567, 0.8678, 0.9353], ["O", 0.3192, 0.5494, 0.5119], ["O", 0.1514, 0.1627, 0.9056], ["Zn", 0.6897, 0.9937, 0.4764], ["Zn", 0.7291, 0.9183, 0.5477], ["O", 0.4524, 0.863, 0.4424], ["O", 0.9038, 0.3308, 0.9677], ["O", 0.7507, 0.553, 0.8486], ["Zn", 0.3777, 0.3904, 0.7775], ["O", 0.1727, 0.9189, 0.5726], ["O", 0.0363, 0.9836, 0.7219], ["O", 0.2821, 0.2832, 0.5475], ["O", 0.2555, 0.282, 0.9589], ["O", 0.3692, 0.549, 0.8507], ["Si", 0.1958, 0.1616, 0.9493], ["Si", 0.578, 0.6403, 0.7716], ["O", 0.9592, 0.8376, 0.6205], ["O", 0.4775, 0.2868, 0.9566], ["O", 0.7625, 0.3193, 0.8405], ["O", 0.876, 0.8757, 0.4366], ["O", 0.4013, 0.0519, 0.6552], ["O", 0.6128, 0.0211, 0.5246], ["O", 0.1084, 0.7218, 0.6744], ["Si", 0.4275, 0.4292, 0.8633], ["Zn", 0.4163, 0.6527, 0.892], ["O", 0.9889, 0.0333, 0.5807], ["Si", 0.4986, 0.0401, 0.5492], ["Zn", 0.9138, 0.3741, 0.5919], ["O", 0.6777, 0.2753, 0.6067], ["O", 0.3425, 0.0844, 0.8717], ["Zn", 0.4185, 0.7842, 0.7434], ["O", 0.5612, 0.6496, 0.4424], ["Zn", 0.8829, 0.9941, 0.7046], ["O", 0.5235, 0.9001, 0.9213], ["Si", 0.082, 0.863, 0.8925], ["O", 0.1361, 0.4397, 0.5741], ["O", 0.7833, 0.4749, 0.6109], ["O", 0.7408, 0.8127, 0.9171], ["O", 0.2404, 0.2836, 0.7747], ["O", 0.5907, 0.6529, 0.9776], ["O", 0.17, 0.0925, 0.5342], ["O", 0.2479, 0.7802, 0.7315], ["Zn", 0.671, 0.5585, 0.8967], ["O", 0.178, 0.6714, 0.5761], ["O", 0.1769, 0.1343, 0.6097], ["Zn", 0.7347, 0.9804, 0.8529], ["Si", 0.9258, 0.6071, 0.5068], ["Zn", 0.4561, 0.1763, 0.8425], ["O", 0.6186, 0.1386, 0.9807], ["O", 0.8229, 0.9868, 0.9542], ["Si", 0.2397, 0.755, 0.6853], ["Si", 0.8473, 0.3701, 0.9273], ["O", 0.4766, 0.2696, 0.6362], ["O", 0.335, 0.8112, 0.9795], ["Si", 0.1277, 0.0495, 0.5781], ["O", 0.3936, 0.4449, 0.4465], ["Si", 0.5016, 0.7903, 0.5518], ["O", 0.3596, 0.3715, 0.899], ["Si", 0.6141, 0.8226, 0.8974], ["Si", 0.9133, 0.8724, 0.4827], ["O", 0.4373, 0.4563, 0.6774], ["Si", 0.4109, 0.9219, 0.665], ["O", 0.4618, 0.3016, 0.7388], ["Zn", 0.6296, 0.8162, 0.7008], ["O", 0.7109, 0.7573, 0.6575], ["Si", 0.8076, 0.6003, 0.8099], ["O", 0.2893, 0.0557, 0.9522], ["Si", 0.5511, 0.2132, 0.7601], ["O", 0.7779, 0.9512, 0.5984], ["Zn", 0.6052, 0.2061, 0.9306], ["Zn", 0.6404, 0.4206, 0.8232], ["O", 0.4236, 0.3382, 0.8283], ["O", 0.1653, 0.1625, 0.8326], ["O", 0.2421, 0.3067, 0.6581], ["Zn", 0.0909, 0.3408, 0.6711], ["Si", 0.235, 0.7469, 0.9525], ["O", 0.0415, 0.1999, 0.6954], ["O", 0.4451, 0.915, 0.5577], ["O", 0.5654, 0.6872, 0.7279], ["O", 0.2475, 0.8057, 0.4927], ["Si", 0.6723, 0.411, 0.5941], ["Zn", 0.9121, 0.3941, 0.839], ["O", 0.9121, 0.0402, 0.6511], ["Si", 0.2019, 0.092, 0.8696], ["Zn", 0.8153, 0.4698, 0.6657], ["Si", 0.0932, 0.112, 0.7256], ["O", 0.1492, 0.6716, 0.9816], ["O", 0.4609, 0.7029, 0.7905], ["O", 0.7435, 0.3329, 0.4807], ["Zn", 0.3357, 0.1638, 0.7516], ["Zn", 0.1054, 0.7995, 0.6006], ["O", 0.3476, 0.4414, 0.6058], ["O", 0.9226, 0.6728, 0.8175], ["O", 0.6526, 0.283, 0.779], ["O", 0.5635, 0.502, 0.7754], ["Si", 0.2812, 0.1736, 0.5203], ["O", 0.0595, 0.1557, 0.7687], ["O", 0.6318, 0.7928, 0.5661], ["O", 0.357, 0.4755, 0.9678], ["O", 0.084, 0.7514, 0.8656], ["O", 0.4164, 0.6994, 0.5722], ["O", 0.7563, 0.4766, 0.9379], ["O", 0.6385, 0.1093, 0.6549], ["O", 0.2849, 0.5112, 0.7571], ["O", 0.0349, 0.9394, 0.4758], ["O", 0.5362, 0.1041, 0.5883], ["Zn", 0.2192, 0.3056, 0.6021], ["O", 0.1461, 0.6262, 0.8067], ["Si", 0.0526, 0.722, 0.8206], ["O", 0.9156, 0.6063, 0.6807], ["O", 0.6243, 0.0882, 0.439], ["O", 0.5996, 0.1782, 0.8744], ["Si", 0.088, 0.5653, 0.5785], ["O", 0.7072, 0.6711, 0.7869], ["O", 0.8015, 0.1566, 0.7071], ["Si", 0.5404, 0.7709, 0.4638], ["O", 0.3223, 0.6526, 0.6716], ["O", 0.9506, 0.8942, 0.9012], ["O", 0.4875, 0.8419, 0.636], ["O", 0.4665, 0.894, 0.7074], ["Si", 0.3629, 0.3587, 0.9452], ["Zn", 0.7622, 0.3865, 0.7548], ["O", 0.7602, 0.2618, 0.9135], ["O", 0.9992, 0.5601, 0.472], ["O", 0.8279, 0.9538, 0.5059], ["Zn", 0.8979, 0.2019, 0.6646], ["Si", 0.6849, 0.0884, 0.6983], ["O", 0.0972, 0.1429, 0.9805], ["O", 0.1901, 0.4043, 0.4687], ["O", 0.9859, 0.5945, 0.5489], ["O", 0.5865, 0.1222, 0.7279], ["O", 0.8056, 0.5412, 0.5069], ["O", 0.2901, 0.6698, 0.921], ["Si", 0.5796, 0.1869, 0.6218], ["O", 0.2203, 0.5997, 0.4438], ["O", 0.8497, 0.4825, 0.7881]]}, "structure_after_r2scan": {"lattice_angstrom": [[11.782, 0.0, 0.0], [0.0, 11.782, 0.0], [0.0, 0.0, 34.74]], "sites_fractional": [["Ga", 0.9961, 0.9661, 0.4202], ["In", 0.2627, 0.2513, 0.428], ["Ga", 0.0938, 0.4828, 0.4372], ["In", 0.2746, 0.7643, 0.4339], ["Ga", 0.5211, 0.988, 0.4135], ["In", 0.7176, 0.2382, 0.4305], ["Ga", 0.5037, 0.5274, 0.4138], ["In", 0.75, 0.745, 0.4143], ["As", 0.1248, 0.3637, 0.3812], ["As", 0.3927, 0.1274, 0.3831], ["As", 0.1311, 0.8615, 0.3829], ["As", 0.3787, 0.6466, 0.3767], ["As", 0.6183, 0.3785, 0.3819], ["As", 0.8895, 0.1321, 0.3899], ["As", 0.6283, 0.8722, 0.3697], ["As", 0.9025, 0.6113, 0.3862], ["Ga", 0.9959, 0.2476, 0.3403], ["In", 0.2526, 0.0026, 0.3404], ["Ga", 0.9942, 0.7423, 0.3405], ["In", 0.2516, 0.5029, 0.3393], ["Ga", 0.5034, 0.2539, 0.3391], ["In", 0.7659, 0.015, 0.3389], ["Ga", 0.5014, 0.7515, 0.3348], ["In", 0.7594, 0.5067, 0.3408], ["As", 0.1151, 0.125, 0.2967], ["As", 0.385, 0.375, 0.2967], ["As", 0.1151, 0.625, 0.2967], ["As", 0.385, 0.875, 0.2967], ["As", 0.6151, 0.125, 0.2967], ["As", 0.885, 0.375, 0.2967], ["As", 0.6151, 0.625, 0.2967], ["As", 0.885, 0.875, 0.2967], ["Ga", 0.0, 0.0, 0.2543], ["In", 0.25, 0.25, 0.2543], ["Ga", 0.0, 0.5, 0.2543], ["In", 0.25, 0.75, 0.2543], ["Ga", 0.5, 0.0, 0.2543], ["In", 0.75, 0.25, 0.2543], ["Ga", 0.5, 0.5, 0.2543], ["In", 0.75, 0.75, 0.2543], ["As", 0.1151, 0.375, 0.212], ["As", 0.385, 0.125, 0.212], ["As", 0.1151, 0.875, 0.212], ["As", 0.385, 0.625, 0.212], ["As", 0.6151, 0.375, 0.212], ["As", 0.885, 0.125, 0.212], ["As", 0.6151, 0.875, 0.212], ["As", 0.885, 0.625, 0.212], ["Ga", 0.0, 0.25, 0.1696], ["In", 0.25, 0.0, 0.1696], ["Ga", 0.0, 0.75, 0.1696], ["In", 0.25, 0.5, 0.1696], ["Ga", 0.5, 0.25, 0.1696], ["In", 0.75, 0.0, 0.1696], ["Ga", 0.5, 0.75, 0.1696], ["In", 0.75, 0.5, 0.1696], ["As", 0.1151, 0.125, 0.1272], ["As", 0.385, 0.375, 0.1272], ["As", 0.1151, 0.625, 0.1272], ["As", 0.385, 0.875, 0.1272], ["As", 0.6151, 0.125, 0.1272], ["As", 0.885, 0.375, 0.1272], ["As", 0.6151, 0.625, 0.1272], ["As", 0.885, 0.875, 0.1272], ["Ga", 0.9944, 0.0057, 0.0853], ["In", 0.2457, 0.2544, 0.0837], ["Ga", 0.9963, 0.4987, 0.0844], ["In", 0.2444, 0.7553, 0.0863], ["Ga", 0.5032, 0.9975, 0.0859], ["In", 0.7491, 0.2545, 0.0842], ["Ga", 0.4996, 0.4989, 0.0861], ["In", 0.75, 0.7513, 0.0823], ["As", 0.1065, 0.3764, 0.0402], ["As", 0.3868, 0.1211, 0.0449], ["As", 0.108, 0.8793, 0.0434], ["As", 0.3793, 0.6241, 0.0478], ["As", 0.6174, 0.3858, 0.0415], ["As", 0.8785, 0.1237, 0.0424], ["As", 0.6061, 0.8748, 0.0395], ["As", 0.8831, 0.6179, 0.0395], ["Ga", 0.9941, 0.2408, 0.9991], ["In", 0.2741, 0.9687, 0.0058], ["Ga", 0.0137, 0.7386, 0.0017], ["In", 0.2351, 0.5198, 0.0041], ["Ga", 0.5204, 0.2334, 0.0068], ["In", 0.7299, 0.0158, 0.9993], ["Ga", 0.4892, 0.7338, 0.0016], ["In", 0.7145, 0.5385, 0.9948], ["Zn", 0.3217, 0.6149, 0.8047], ["O", 0.6365, 0.8766, 0.8554], ["Si", 0.9077, 0.9443, 0.6129], ["Zn", 0.2967, 0.4904, 0.6998], ["O", 0.819, 0.1104, 0.8581], ["Zn", 0.1239, 0.8562, 0.7486], ["Zn", 0.648, 0.8304, 0.618], ["O", 0.0578, 0.3482, 0.8104], ["Zn", 0.1677, 0.9099, 0.5107], ["Si", 0.131, 0.2354, 0.7986], ["Zn", 0.563, 0.3969, 0.7022], ["O", 0.1263, 0.4857, 0.6903], ["O", 0.03, 0.5583, 0.622], ["O", 0.4966, 0.731, 0.5038], ["O", 0.9126, 0.7287, 0.4967], ["O", 0.944, 0.3274, 0.6457], ["O", 0.2282, 0.0873, 0.7218], ["Zn", 0.2727, 0.1272, 0.6618], ["Zn", 0.2881, 0.4191, 0.5498], ["O", 0.5585, 0.4455, 0.8802], ["O", 0.6717, 0.3978, 0.5471], ["O", 0.3994, 0.0964, 0.5227], ["Si", 0.7828, 0.3898, 0.518], ["Si", 0.7392, 0.2159, 0.8689], ["Zn", 0.1616, 0.459, 0.7846], ["Zn", 0.8556, 0.7085, 0.6498], ["Zn", 0.4051, 0.6855, 0.6238], ["Zn", 0.2822, 0.6846, 0.5344], ["O", 0.9328, 0.401, 0.893], ["O", 0.6676, 0.8274, 0.464], ["O", 0.9164, 0.7814, 0.9648], ["Si", 0.4447, 0.3845, 0.6303], ["Zn", 0.4121, 0.9914, 0.9167], ["O", 0.7179, 0.4053, 0.706], ["O", 0.0713, 0.821, 0.7957], ["O", 0.1554, 0.9627, 0.8694], ["O", 0.4612, 0.1322, 0.787], ["O", 0.2783, 0.8519, 0.6602], ["O", 0.5592, 0.4436, 0.6125], ["O", 0.7209, 0.9324, 0.7043], ["Si", 0.2973, 0.4925, 0.4685], ["Si", 0.0488, 0.5776, 0.668], ["O", 0.8888, 0.3378, 0.5414], ["O", 0.5733, 0.6916, 0.8935], ["O", 0.1528, 0.8456, 0.9331], ["O", 0.2419, 0.1485, 0.4738], ["Si", 0.8612, 0.8679, 0.9342], ["O", 0.3101, 0.5323, 0.5127], ["O", 0.1616, 0.1584, 0.9056], ["Zn", 0.6954, 0.9905, 0.4765], ["Zn", 0.7287, 0.9104, 0.5477], ["O", 0.4541, 0.8561, 0.4418], ["O", 0.9095, 0.3299, 0.9674], ["O", 0.7527, 0.5571, 0.8513], ["Zn", 0.421, 0.4022, 0.7773], ["O", 0.1747, 0.8896, 0.5752], ["O", 0.0348, 0.9731, 0.7246], ["O", 0.2657, 0.2585, 0.5458], ["O", 0.2596, 0.2784, 0.9606], ["O", 0.3733, 0.5413, 0.8525], ["Si", 0.2018, 0.1579, 0.9498], ["Si", 0.5821, 0.631, 0.7746], ["O", 0.9536, 0.8124, 0.6211], ["O", 0.4808, 0.2939, 0.9576], ["O", 0.7624, 0.3187, 0.84], ["O", 0.8748, 0.8693, 0.4356], ["O", 0.4005, 0.0373, 0.6583], ["O", 0.6162, 0.017, 0.5246], ["O", 0.1119, 0.7046, 0.6707], ["Si", 0.4305, 0.4212, 0.865], ["Zn", 0.4228, 0.6468, 0.8935], ["O", 0.9899, 0.0049, 0.5807], ["Si", 0.4959, 0.0283, 0.5461], ["Zn", 0.9206, 0.3586, 0.5922], ["O", 0.6729, 0.2516, 0.6052], ["O", 0.3536, 0.0755, 0.8728], ["Zn", 0.4182, 0.7597, 0.742], ["O", 0.5787, 0.6515, 0.4373], ["Zn", 0.8822, 0.9773, 0.7052], ["O", 0.5336, 0.8969, 0.9242], ["Si", 0.0865, 0.8619, 0.8916], ["O", 0.1243, 0.4181, 0.5742], ["O", 0.7817, 0.4499, 0.6121], ["O", 0.7486, 0.8055, 0.9161], ["O", 0.234, 0.2917, 0.7738], ["O", 0.5921, 0.6496, 0.9761], ["O", 0.1718, 0.0614, 0.5356], ["O", 0.2476, 0.7624, 0.7299], ["Zn", 0.6758, 0.563, 0.9006], ["O", 0.1807, 0.6473, 0.5786], ["O", 0.1762, 0.1068, 0.6107], ["Zn", 0.7409, 0.9833, 0.8552], ["Si", 0.9285, 0.5918, 0.5062], ["Zn", 0.4622, 0.17, 0.8418], ["O", 0.6204, 0.1417, 0.9802], ["O", 0.8202, 0.9877, 0.951], ["Si", 0.2415, 0.7397, 0.6838], ["Si", 0.8511, 0.3719, 0.9278], ["O", 0.4756, 0.2499, 0.6368], ["O", 0.3386, 0.813, 0.9788], ["Si", 0.1291, 0.0195, 0.5795], ["O", 0.414, 0.4519, 0.4489], ["Si", 0.5018, 0.776, 0.5483], ["O", 0.3585, 0.3559, 0.8981], ["Si", 0.6204, 0.8219, 0.898], ["Si", 0.9128, 0.8585, 0.4815], ["O", 0.4331, 0.438, 0.6738], ["Si", 0.4115, 0.9058, 0.6643], ["O", 0.4704, 0.2913, 0.7374], ["Zn", 0.6293, 0.791, 0.7001], ["O", 0.7037, 0.7298, 0.6557], ["Si", 0.8111, 0.597, 0.8116], ["O", 0.2968, 0.0541, 0.9531], ["Si", 0.5544, 0.1943, 0.7586], ["O", 0.7769, 0.9332, 0.5994], ["Zn", 0.6058, 0.2142, 0.9308], ["Zn", 0.6469, 0.4305, 0.8314], ["O", 0.4353, 0.3345, 0.8286], ["O", 0.187, 0.1614, 0.8326], ["O", 0.2376, 0.2834, 0.6571], ["Zn", 0.0921, 0.3244, 0.6736], ["Si", 0.2381, 0.7502, 0.9517], ["O", 0.036, 0.1896, 0.7001], ["O", 0.4438, 0.9011, 0.5512], ["O", 0.5677, 0.6641, 0.7295], ["O", 0.2485, 0.786, 0.4927], ["Si", 0.6722, 0.3879, 0.5934], ["Zn", 0.917, 0.3892, 0.8388], ["O", 0.9195, 0.0178, 0.6516], ["Si", 0.2139, 0.0872, 0.87], ["Zn", 0.8212, 0.4447, 0.6663], ["Si", 0.0916, 0.101, 0.7293], ["O", 0.1532, 0.6731, 0.9804], ["O", 0.4644, 0.6956, 0.7918], ["O", 0.7512, 0.3174, 0.4803], ["Zn", 0.3322, 0.1739, 0.7519], ["Zn", 0.105, 0.7747, 0.6045], ["O", 0.3426, 0.4118, 0.6019], ["O", 0.9296, 0.6635, 0.8186], ["O", 0.6598, 0.2559, 0.7774], ["O", 0.5712, 0.4939, 0.7838], ["Si", 0.2723, 0.1494, 0.5186], ["O", 0.0629, 0.143, 0.773], ["O", 0.6306, 0.782, 0.5638], ["O", 0.3509, 0.4796, 0.9628], ["O", 0.0898, 0.7473, 0.8659], ["O", 0.4173, 0.6875, 0.5702], ["O", 0.7622, 0.4787, 0.9395], ["O", 0.6337, 0.0849, 0.653], ["O", 0.3058, 0.5066, 0.7578], ["O", 0.0361, 0.9224, 0.4753], ["O", 0.5222, 0.0864, 0.5874], ["Zn", 0.2147, 0.2782, 0.6016], ["O", 0.1528, 0.6108, 0.8085], ["Si", 0.0608, 0.71, 0.8215], ["O", 0.9179, 0.5863, 0.6819], ["O", 0.6274, 0.0822, 0.4386], ["O", 0.6036, 0.1771, 0.8749], ["Si", 0.0847, 0.547, 0.5788], ["O", 0.711, 0.6679, 0.7882], ["O", 0.7969, 0.1337, 0.7046], ["Si", 0.5454, 0.766, 0.4621], ["O", 0.3274, 0.6399, 0.6702], ["O", 0.9548, 0.8934, 0.9], ["O", 0.485, 0.8321, 0.6328], ["O", 0.4685, 0.8667, 0.7053], ["Si", 0.3626, 0.3567, 0.9446], ["Zn", 0.75, 0.3791, 0.7592], ["O", 0.7616, 0.2664, 0.9136], ["O", 0.0073, 0.5363, 0.4742], ["O", 0.8305, 0.9393, 0.5062], ["Zn", 0.902, 0.1802, 0.6648], ["Si", 0.6804, 0.0648, 0.6966], ["O", 0.1007, 0.1386, 0.98], ["O", 0.2067, 0.3869, 0.4655], ["O", 0.9872, 0.5872, 0.5487], ["O", 0.5818, 0.1006, 0.7261], ["O", 0.8089, 0.5252, 0.5068], ["O", 0.2934, 0.6787, 0.9187], ["Si", 0.5742, 0.1648, 0.6208], ["O", 0.2238, 0.586, 0.4431], ["O", 0.8449, 0.4777, 0.7897]]}, "definitions": "The barrier for holes is the channel's valence edge less the insulator's, and that for electrons is the insulator's conduction edge less the channel's. By our own rule, the glass's valence edge passes over one filled level for every 20 anions, which in oxides usually puts it 0.2 to 0.7 eV under the highest, and with nitrogen can put it further. Its conduction edge passes over up to as many empty levels that are spread over fewer than ten atoms.", "run_times": ["r²SCAN and HSE06 on the channel's crystal in our DFT code (8 atoms): 279 s on 16 vCPUs (AMD EPYC).", "melt, quench and vibrations of the glass with PET-MAD, 6 runs (125 atoms): 3,108 to 3,259 s each on 4 vCPUs (AMD EPYC).", "r²SCAN relaxation of the glass in our DFT code, 6 runs (125 atoms): 172 to 608 s each on 16 vCPUs (AMD EPYC, Intel Xeon).", "levels of the glass in our DFT code, once with HSE06 and twice with dielectric-dependent PBE0, 6 runs (125 atoms): 510 to 662 s each on 16 vCPUs (AMD EPYC, Intel Xeon).", "melt and quench of the insulator on the channel with PET-MAD, 10 runs (270 atoms): 657 to 1,672 s each on 16 vCPUs (AMD EPYC, Intel Xeon).", "r²SCAN relaxation of the stack in our DFT code, 10 runs (270 atoms): 278 to 545 s each on 16 vCPUs (AMD EPYC, Intel Xeon)."]}